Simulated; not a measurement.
{"formula": "C6H8N10O10", "space_group": "P-1", "property": "electric field gradients and quadrupole couplings", "method": {"name": "r²SCAN+rVV10", "program": "dft", "known_error": "In our tests on 74 crystals, 83 quadrupole couplings of various elements lay typically 10% from the measured ones, and within 25% four times in five, though small ones can be far off."}, "notes": ["The gradients are for atoms at rest. Vzz is the tensor's principal value of largest size. A coupling is the size of eQVzz/h, for the isotope's tabulated quadrupole moment Q (Stone, IAEA, INDC(NDS)-0833, 2021). A site's number counts its element's sites in the structure's order.", "Our tests had no ²H, and no ¹⁴N in a molecule. Where water or a CH₃, NH₃ or NH₄ group turns, a measured coupling is an average, and can be far smaller.", "The remaining notes are on the crystal's structure and ground state.", "In a crystal of molecules, the gap in r²SCAN+rVV10 was typically 35 to 45% narrower than by G₀W₀ in our tests."], "caution": "Some of these results are doubtful; see the notes after them.", "values": {"sites": {"C1": {"Vzz_1e21_V_per_m2": -2.57, "asymmetry": 0.85}, "C2": {"Vzz_1e21_V_per_m2": -2.69, "asymmetry": 0.93}, "C3": {"Vzz_1e21_V_per_m2": -4.55, "asymmetry": 0.44}, "H1": {"Vzz_1e21_V_per_m2": 2.8, "asymmetry": 0.01, "isotope": "2H", "quadrupole_coupling_size_MHz": 0.193, "highest_NQR_line_MHz": 0.145}, "H2": {"Vzz_1e21_V_per_m2": 3.13, "asymmetry": 0.01, "isotope": "2H", "quadrupole_coupling_size_MHz": 0.216, "highest_NQR_line_MHz": 0.163}, "H3": {"Vzz_1e21_V_per_m2": 3.04, "asymmetry": 0.02, "isotope": "2H", "quadrupole_coupling_size_MHz": 0.21, "highest_NQR_line_MHz": 0.159}, "H4": {"Vzz_1e21_V_per_m2": 2.92, "asymmetry": 0.02, "isotope": "2H", "quadrupole_coupling_size_MHz": 0.202, "highest_NQR_line_MHz": 0.152}, "O1": {"Vzz_1e21_V_per_m2": 21.1, "asymmetry": 0.9, "isotope": "17O", "quadrupole_coupling_size_MHz": 13.1, "highest_NQR_line_MHz": 3.51}, "O2": {"Vzz_1e21_V_per_m2": 13.3, "asymmetry": 0.18, "isotope": "17O", "quadrupole_coupling_size_MHz": 8.22, "highest_NQR_line_MHz": 2.45}, "O3": {"Vzz_1e21_V_per_m2": 20.8, "asymmetry": 0.86, "isotope": "17O", "quadrupole_coupling_size_MHz": 12.9, "highest_NQR_line_MHz": 3.48}, "O4": {"Vzz_1e21_V_per_m2": 20.7, "asymmetry": 1.0, "isotope": "17O", "quadrupole_coupling_size_MHz": 12.8, "highest_NQR_line_MHz": 3.39}, "O5": {"Vzz_1e21_V_per_m2": -20.9, "asymmetry": 0.91, "isotope": "17O", "quadrupole_coupling_size_MHz": 13.0, "highest_NQR_line_MHz": 3.48}, "N1": {"Vzz_1e21_V_per_m2": -9.26, "asymmetry": 0.41, "Vzz_axis": "at 39° to its shortest bond (to C)", "isotope": "14N", "quadrupole_coupling_size_MHz": 4.58, "highest_NQR_line_MHz": 3.91}, "N2": {"Vzz_1e21_V_per_m2": 0.6, "asymmetry": 0.52, "Vzz_axis": "at 16° to the line to its nearest atom, an H", "isotope": "14N", "quadrupole_coupling_size_MHz": 0.298, "highest_NQR_line_MHz": 0.262}, "N3": {"Vzz_1e21_V_per_m2": -9.77, "asymmetry": 0.37, "Vzz_axis": "at 40° to its shortest bond (to C)", "isotope": "14N", "quadrupole_coupling_size_MHz": 4.83, "highest_NQR_line_MHz": 4.07}, "N4": {"Vzz_1e21_V_per_m2": -1.47, "asymmetry": 0.98, "isotope": "14N", "quadrupole_coupling_size_MHz": 0.727, "highest_NQR_line_MHz": 0.723}, "N5": {"Vzz_1e21_V_per_m2": 1.63, "asymmetry": 0.74, "Vzz_axis": "at 34° to its shortest bond (to O)", "isotope": "14N", "quadrupole_coupling_size_MHz": 0.807, "highest_NQR_line_MHz": 0.755}}}, "structure": {"cell": {"a": 6.609, "b": 6.692, "c": 8.065, "alpha": 79.37, "beta": 76.99, "gamma": 72.37}, "sites": [["C", "2i", 0.0565, 0.0533, 0.4279], ["C", "2i", 0.27, 0.2307, 0.2915], ["C", "2i", 0.4275, 0.3494, 0.2621], ["H", "2i", 0.0309, 0.6766, 0.0827], ["H", "2i", 0.0536, 0.329, 0.7046], ["H", "2i", 0.1683, 0.1237, 0.8392], ["H", "2i", 0.2132, 0.359, 0.8277], ["O", "2i", 0.1868, 0.5662, 0.4374], ["O", "2i", 0.2125, 0.1305, 0.4511], ["O", "2i", 0.2839, 0.5691, 0.926], ["O", "2i", 0.3561, 0.8637, 0.9292], ["O", "2i", 0.4898, 0.6444, 0.3297], ["N", "2i", 0.0229, 0.0931, 0.2714], ["N", "2i", 0.1011, 0.284, 0.8213], ["N", "2i", 0.1613, 0.2106, 0.1829], ["N", "2i", 0.3706, 0.5297, 0.3438], ["N", "2i", 0.3959, 0.6956, 0.8682]], "relaxed_in": "r²SCAN+rVV10", "starting_structure": "a measured one from the Crystallography Open Database"}, "ground_state": {"method": "r²SCAN+rVV10", "program": "dft", "energy_above_hull_meV_per_atom": 554, "magnetic_order": "none"}, "notes_on_the_results": {"notes": ["By Löwdin's projections, N1's p orbital along the axis of Vzz holds 1.55 electrons, and the two across it 1.10 each on average; N3's p orbital along the axis of Vzz holds 1.55 electrons, and the two across it 1.08 each on average; N5's p orbital along the axis of Vzz holds 0.98 electrons, and the two across it 1.15 each on average. These counts move charge from anions to cations, so they compare only between sites with like neighbours, and to about 0.03 electron. In our tests such counts followed large changes of a gradient, but not always those of about 10%.", "Where the asymmetry is near 1, Vzz's sign and axis say little."]}, "run_times": {"this_property": ["r²SCAN+rVV10 single point with electric field gradients (34 atoms, 120 k-points): 17 s on 16 vCPUs (AMD EPYC).", "r²SCAN+rVV10 single point (34 atoms, 120 k-points): 24 s on 16 vCPUs (AMD EPYC).", "Together these used 11 vCPU-minutes."]}}